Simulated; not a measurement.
{"formula": "RbZnMoF6", "space_group": "Imma", "property": "lattice thermal conductivity", "of": {"temperature_K": 300}, "method": {"name": "harmonic phonons by finite displacements in r²SCAN+U", "program": "Our DFT code for the forces and phonopy 4.13 for the interpolation, with our own scripts for the force constants and sums", "known_error": "In our tests of r²SCAN, 11 of 136 crystals with a measured structure had an imaginary mode, and in 7 crystals whose lowest mode was at 20i to 73i cm⁻¹, VASP's lay within 9 cm⁻¹ of it."}, "notes": ["Wavevectors q are in the reciprocal axes of the conventional cell.", "The remaining notes are on the crystal's structure and ground state.", "The gap in r²SCAN+U may be too narrow, but a U on Mo or W can also open a gap in a crystal that is really a metal.", "r²SCAN+U can choose the wrong magnetic order, or give one to a crystal that really has none."], "caution": "Some of these results are doubtful; see the notes after them.", "values": {"conductivity_W_per_m_K": null}, "structure": {"cell": {"a": 7.384, "b": 7.574, "c": 10.726}, "sites": [["Rb", "4e", 0, 0.25, 0.573], ["Zn", "4c", 0.25, 0.25, 0.25], ["Mo", "4a", 0, 0, 0], ["F", "4e", 0, 0.25, 0.3054], ["F", "4e", 0, 0.25, 0.9193], ["F", "16j", 0.2113, 0.0577, 0.1176]], "relaxed_in": "r²SCAN+U (U = 2.7 eV on Mo)", "starting_structure": "a calculated one from the Alexandria database"}, "ground_state": {"method": "r²SCAN+U", "program": "our DFT code", "energy_above_hull_meV_per_atom": 5, "magnetic_order": "ferromagnetic", "kind_of_order_is_decided_in_this_method": false}, "notes_on_the_results": {"notes": ["No conductivity was calculated, since the Boltzmann equation needs every phonon to be real.", "There are imaginary modes at 4 of the 5 wavevectors that were calculated. The lowest calculated mode is 17i cm⁻¹ at the zone-boundary point q = (0, 0, 1). It has 83% of its kinetic energy on F and 17% on Zn. F moves furthest. So the crystal would probably distort at 0 K, unless zero-point motion prevents it. Heat can make such a structure stable, which harmonic phonons can't show.", "The remaining notes are on the crystal's structure and ground state.", "The magnetic order is undecided, since the lowest states are too close to rank with confidence.", "The gap depends on the order: in r²SCAN+U and on the same k-points, another state, with opposed spins and no net moment, has a gap that is 0.29 eV wider."]}, "run_times": {"this_property": ["Our DFT code, r²SCAN+U single point (18 atoms, 4×4×4 k-mesh, spin-polarised): 50 s on 4 vCPUs (Intel Xeon).", "Our DFT code, r²SCAN+U single point, 76 runs (spin-polarised): from 10 s (18 atoms, 4×4×4 k-mesh) to 99 s (36 atoms, 32 k-points) on 16 vCPUs, summing to 61 min.", "Our DFT code, PBEsol+U single point, 2 runs (18 atoms, spin-polarised): 15 s (3×3×3 k-mesh) and 30 s (5×5×5 k-mesh) on 4 vCPUs (Intel Xeon).", "Our DFT code, PBEsol+U relaxation (18 atoms, 3×3×3 k-mesh, spin-polarised, 5 steps): 21 s on 4 vCPUs (Intel Xeon).", "Our DFT code, PBEsol+U single point with band energies (18 atoms, 5×5×5 k-mesh, bands at 54 k-points, spin-polarised): 8 s on 16 vCPUs (AMD EPYC).", "Our DFT code, PBEsol+U single point with band energies (18 atoms, 5×5×5 k-mesh, bands at 4 k-points, spin-polarised): 27 s on 4 vCPUs (Intel Xeon).", "Our DFT code, PBEsol+U DFPT permittivity and Born charges with their ground state (18 atoms, 3×3×3 k-mesh, further k-points of its own for the field's response, spin-polarised): 42 s on 16 vCPUs (Intel Xeon).", "phonopy, phonon spectrum and thermal properties from given force constants (18 atoms): 8 s on 4 vCPUs (AMD EPYC).", "phonopy, phonon density of states from given force constants (18 atoms): 4 s on 4 vCPUs (AMD EPYC).", "Together these used 17 vCPU-hours."]}}